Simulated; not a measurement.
{"formula": "Ca2ZnO3", "space_group": "Cmc2_1", "property": "lattice thermal conductivity", "of": {"temperature_K": 600}, "method": {"name": "the phonons' Boltzmann equation with three-phonon, four-phonon and isotope scattering, and wave-like tunnelling between branches, on forces from r²SCAN", "program": "The DFT code, phono3py 4.13 and FourPhonon 1.3, with our own scripts for the force constants", "known_error": "In our test of r²SCAN near 300 K on 7 crystals with such strongly damped phonons, it was typically a factor of 1.4 from the measured value, and mostly too low."}, "notes": ["The crystal is taken as perfectly ordered, and any mixing of its elements on one kind of site, as in a solid solution, would usually lower the conductivity, and greatly if their masses differ widely.", "The conductivity is a mean over directions, for the perfect lattice as it is at 0 K, whether or not that survives to this temperature.", "The force constants were fitted to the forces in 118 randomly displaced supercells, with Born charges found by perturbation theory with r²SCAN.", "The strongest bonds set the cubic forces' share, which says little of a loosely held atom.", "The carriers' medians are weighted by the heat that each mode carries, and that of the free path needn't be the product of the other two. These medians follow whichever modes still carry the heat, so more scattering can raise them.", "The carriers' speed along a direction is only its part that way, and the figures that name no direction are of the mean.", "Branches are counted from the lowest at each wavevector.", "The phonons' mesh has 770 wavevectors, and a listed mode's share of the heat is that of all its equivalent wavevectors together. The modes nearest Γ also stand for the longer waves that the mesh misses, so their shares, and those of the lowest frequencies, depend on the mesh.", "Tunnelling between branches is in the conductivity, and is left out of the shares of the heat and of the medians.", "The grains' walls are taken to scatter every phonon. The values by axis within one grain have the bulk crystal's tunnelling.", "An element's sites are numbered in the order in which the structure lists them.", "Wavevectors q are in the reciprocal axes of the conventional cell.", "The remaining notes are on the crystal's structure and ground state.", "The gap in r²SCAN is typically 20 to 30% too narrow, by our tests."], "caution": "Some of these results are doubtful; see the notes after them.", "values": {"conductivity_W_per_m_K": 5.5, "conductivity_by_axis_W_per_m_K": {"a": 3.9, "b": 4.3, "c": 8.2}, "isotopically_pure_conductivity_W_per_m_K": 5.5, "conductivity_in_100_nm_grains_W_per_m_K": 4.3, "conductivity_by_axis_within_one_100_nm_grain_W_per_m_K": {"a": 3.0, "b": 3.3, "c": 6.5}, "frequency_below_which_heat_is_carried_in_100_nm_grains_cm-1": {"50%": 89, "90%": 223}, "percent_of_heat_by_the_lowest_three_branches_in_100_nm_grains": 64, "lattice_thermal_diffusivity_mm2_per_s": 2.0, "isochoric_heat_capacity_MJ_per_m3_K": 2.68, "heat_carriers": {"median_free_path_nm": 15, "median_speed_km_per_s": 3.4, "median_lifetime_ps": 4.1, "percent_of_heat_capacity_that_carries_half_the_heat": 1.7}, "heat_carriers_along_the_best_direction": {"median_speed_km_per_s": 3.0, "median_lifetime_ps": 4.6, "percent_of_heat_capacity_that_carries_half_the_heat": 1.2}, "heat_carriers_along_the_worst_direction": {"median_speed_km_per_s": 2.3, "median_lifetime_ps": 4.0, "percent_of_heat_capacity_that_carries_half_the_heat": 0.63}, "frequency_below_which_heat_is_carried_cm-1": {"50%": 74, "90%": 194}, "percent_of_heat_by_frequency_cm-1": {"0 to 50": 29, "50 to 100": 40, "100 to 150": 16, "150 to 200": 6, "200 to 250": 4, "250 to 300": 2, "over 300": 3}, "percent_of_heat_by_branch": {"1": 24, "2": 30, "3": 18, "4": 6, "5": 4, "6": 2, "7 to 36": 16}, "modes_that_carry_the_most_heat": [{"branch": 2, "at": "q = (1/5, 0, 0)", "equivalent_wavevectors": 2, "frequency_cm-1": 23, "speed_km_per_s": 3.8, "lifetime_ps": 77, "percent_of_heat": 2.3}, {"branch": 2, "at": "q = (0, 1/7, 0)", "equivalent_wavevectors": 2, "frequency_cm-1": 30, "speed_km_per_s": 4.0, "lifetime_ps": 52, "percent_of_heat": 2.3}, {"branch": 2, "at": "q = (1/5, 1/7, 0)", "equivalent_wavevectors": 4, "frequency_cm-1": 37, "speed_km_per_s": 3.9, "lifetime_ps": 34, "percent_of_heat": 2.2}, {"branch": 1, "at": "q = (0, 0, 1/11)", "equivalent_wavevectors": 2, "frequency_cm-1": 24, "speed_km_per_s": 3.8, "lifetime_ps": 64, "percent_of_heat": 2.1}, {"branch": 2, "at": "q = (0, 0, 1/11)", "equivalent_wavevectors": 2, "frequency_cm-1": 25, "speed_km_per_s": 3.9, "lifetime_ps": 57, "percent_of_heat": 2.0}, {"branch": 1, "at": "q = (1/5, 0, 1/11)", "equivalent_wavevectors": 4, "frequency_cm-1": 28, "speed_km_per_s": 3.7, "lifetime_ps": 33, "percent_of_heat": 1.7}, {"branch": 1, "at": "q = (1/5, 1/7, 1/11)", "equivalent_wavevectors": 8, "frequency_cm-1": 32, "speed_km_per_s": 3.4, "lifetime_ps": 17, "percent_of_heat": 1.5}, {"branch": 3, "at": "q = (0, 1/7, 0)", "equivalent_wavevectors": 2, "frequency_cm-1": 47, "speed_km_per_s": 6.3, "lifetime_ps": 12, "percent_of_heat": 1.4}], "heat_capacity_weighted_anharmonic_linewidth_percent_of_frequency": 4.8, "cubic_forces_at_classical_thermal_displacements_percent_of_harmonic": 29, "four_phonon_percent_of_heat_carrying_phonons_scattering": 10, "tunnelling_percent_of_conductivity": 10}, "structure": {"cell": {"a": 11.246, "b": 6.483, "c": 4.83}, "sites": [["Ca", "8b", 0.1601, 0.1772, 0], ["Zn", "4a", 0, 0.3382, 0.4701], ["O", "4a", 0, 0.3683, 0.051], ["O", "8b", 0.1536, 0.1766, 0.5095]], "relaxed_in": "r²SCAN", "starting_structure": "a calculated one from the Alexandria database"}, "ground_state": {"method": "r²SCAN", "program": "dft", "energy_above_hull_meV_per_atom": 100, "magnetic_order": "none"}, "notes_on_the_results": {"notes": ["The conductivity would be 12% higher without four-phonon scattering, and 5% lower in the relaxation-time approximation.", "Our own correction for the longest sound waves, which phono3py's mesh samples poorly, gives 9% of the conductivity.", "Tunnelling isn't calculated again for the mean values without four-phonon scattering, with one isotope of each element and in grains, but is held at 0.54 W/(m K).", "By the fitted force constants, the lowest optical mode at Γ is 127 cm⁻¹, with 47% of its kinetic energy on Zn, 36% on Ca and 17% on O; and the lowest mode of the waves that double the cell, at the zone-boundary point q = (1, 0, 0), is 45 cm⁻¹, with 59% of its kinetic energy on Ca, 29% on O (27% on O2) and 11% on Zn.", "At 600 K its phonons are strongly damped. Heat then also shifts their frequencies, which is left out, and can change the value by a third or more.", "A separate calculation of its harmonic spectrum, by frozen waves, found no imaginary mode at its own wavevectors."]}, "run_times": {"this_property": ["Drawing of randomly displaced supercells: 1 s on 4 vCPUs (Intel Xeon).", "r²SCAN single point, 94 runs: from 11 s (36 atoms, 6 k-points) to 41 s (48 atoms, 2×2×2 k-mesh) on 4 vCPUs (AMD EPYC), summing to 33 min.", "r²SCAN single point, 28 runs: from 9 s to 14 s (both of those: 60 atoms, 6 k-points) on 16 vCPUs (AMD EPYC), summing to 5.3 min.", "r²SCAN DFPT permittivity and Born charges with their ground state (12 atoms, 48 k-points, further k-points of its own for the field's response): 13 s on 16 vCPUs (AMD EPYC).", "phono3py and FourPhonon, phonon Boltzmann transport with three-phonon scattering and randomly sampled four-phonon processes, after a fit of force constants to given forces (12 atoms, 770 three-phonon q-points): 6.9 min on 16 vCPUs (AMD EPYC).", "Together these used 5.5 vCPU-hours."]}}